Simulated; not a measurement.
{"formula": "Rb2AgVTe4", "space_group": "Fddd", "property": "relaxed structure and formation energy", "method": {"name": "r²SCAN+rVV10", "program": "dft"}, "notes": ["A learned potential took the relaxation's first steps, and DFT finished it. No distortion of lower symmetry was looked for, except any that an order of spins or orbitals brings, so the crystal may be unstable against one.", "The values with spin–orbit coupling rest on a further run, with no atom moved. All the others leave it out.", "The hull is built from a list of measured and predicted phases of these elements, in the same method. Most of those were relaxed by a learned potential and then loosely by DFT, which in a few left the potential's cell as it was.", "In our tests the cohesive energies of 22 transition metals missed by 0.4 eV per atom on average, and a compound carries its elements' errors in proportion.", "The formation energy is relative to bcc Rb, fcc Ag, bcc V and trigonal Te.", "Our list of phases has no other structure of this formula, so none was compared.", "r²SCAN+rVV10 puts Cu's and Ag's filled d levels too high, so such a compound's gap is typically 0.6 to 1.1 eV too narrow, and can close."], "values": {"formation_energy_eV_per_atom": -0.706, "energy_above_hull_meV_per_atom": 37, "cohesive_energy_eV_per_atom": 3.18, "band_gap_eV": 0.84, "gap_is_direct": false, "least_direct_gap_eV": 0.97, "density_g_per_cm3": 4.89, "volume_Å3_per_atom": 35.68, "magnetic_order": "none", "formation_energy_with_spin_orbit_eV_per_atom": -0.702, "band_gap_with_spin_orbit_eV": 0.8, "least_direct_gap_with_spin_orbit_eV": 0.93, "dimensions_of_bonding": 3, "is_polar": false, "nearest_neighbours_Å": {"V–Te": 2.52, "Ag–Te": 2.76, "Rb–Te": 3.63}, "neighbours": {"Rb": "8 Te at 3.63 to 3.96 Å", "Ag": "4 Te at 2.76 Å and 2 V at 3.15 Å [AgTe₄ tetrahedron, angles 100 to 115°]", "V": "4 Te at 2.52 Å and 2 Ag at 3.15 Å [VTe₄ tetrahedron, angles 107 to 114°]", "Te": "1 V at 2.52 Å, 1 Ag at 2.76 Å (V–Te–Ag 73°) and 4 Rb at 3.63 to 3.96 Å"}, "lowest_mixture_of_other_formulas": [{"formula": "VTe2", "space_group": "Pa-3", "share_of_atoms": 0.375, "formation_energy_eV_per_atom": -0.547, "structure_is_by_analogy": true}, {"formula": "RbAgTe", "space_group": "P6_3/mmc", "share_of_atoms": 0.375, "formation_energy_eV_per_atom": -0.747, "structure_is_from": "OQMD"}, {"formula": "Rb2Te2", "space_group": "Pbam", "share_of_atoms": 0.25, "formation_energy_eV_per_atom": -1.033, "structure_is_from": "the Materials Project"}], "energy_above_that_mixture_meV_per_atom": 37}, "structure": {"origin_choice": 2, "cell": {"a": 6.303, "b": 14.333, "c": 25.28}, "sites": [["Rb", "16g", 0.125, 0.125, 0.4414], ["Ag", "8a", 0.125, 0.125, 0.125], ["V", "8b", 0.125, 0.125, 0.625], ["Te", "32h", 0.0942, 0.2717, 0.9346]], "relaxed_in": "r²SCAN+rVV10", "before_relaxation": {"source": "a calculated one, made by putting other elements into a structure from the Materials Project or the Crystallography Open Database and relaxing it with the learned potential PET-OMat", "space_group": "Fddd", "origin_choice": 2, "cell": {"a": 6.36, "b": 14.863, "c": 25.852}, "sites": [["Rb", "16g", 0.125, 0.125, 0.4416], ["Ag", "8a", 0.125, 0.125, 0.125], ["V", "8b", 0.125, 0.125, 0.625], ["Te", "32h", 0.0931, 0.2741, 0.9335]]}}, "notes_on_the_results": {"notes": ["Through its 4 Te, Ag shares edges with 2 V. Through its 4 Te, V shares edges with 2 Ag. That count leaves out Rb.", "No lower state came from starting with parallel spins.", "The band gap is indirect, from a point near k = (0.49, 0, 0) to a point near k = (0, 0, 0.78). The least direct gap lies at a point near k = (0.49, 0, 0). Here k is in the reciprocal axes of the conventional cell."], "on_the_method": {"known_error": "On compounds with a large volume per atom in our tests, it missed measured formation enthalpies by 0.06 eV per atom and volumes by 1.7% on average. Its competing phases and elements may have used any of our builds. Put on one zero, their energies agreed within 0.13 meV per atom in nine of ten, but about one magnetic run in fifty ended in another state."}}, "run_times": {"relaxation_and_ground_state": ["The learned potential PET-OMat, first guess at the structure, which DFT may not use (16 atoms): 9 s on 4 vCPUs (Intel Xeon).", "r²SCAN+rVV10 single point, 4 runs (16 atoms, 20 k-points): from 12 s (light settings) to 32 s (spin-polarised) on 4 vCPUs (Intel Xeon), summing to 79 s.", "r²SCAN+rVV10 single point (16 atoms, 96 k-points): 17 s on 16 vCPUs (Intel Xeon).", "r²SCAN+rVV10 relaxation, 2 runs (16 atoms): 15 s (80 k-points, 2 steps) and 18 s (40 k-points, 7 steps) on 16 vCPUs (Intel Xeon).", "r²SCAN+rVV10 single point with band energies, 3 runs (16 atoms, 48 k-points): from 10 s (bands at 7 k-points) to 20 s (bands at 71 k-points) on 16 vCPUs (Intel Xeon), summing to 43 s.", "r²SCAN+rVV10+SOC single point with band energies (16 atoms, 20 k-points, bands at 11 k-points): 28 s on 16 vCPUs (Intel Xeon).", "Together these used 38 vCPU-minutes."]}}